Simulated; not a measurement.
{"formula": "AgZn2F6", "space_group": "C2/m", "property": "magnetic ordering temperature, exchange couplings and magnons", "method": {"name": "r²SCAN fit to collinear orders' energies, with a classical Monte Carlo", "program": "The DFT code and UppASD 6.0.2", "known_error": "Our tests had too few crystals with such spins to give its error."}, "notes": ["These values belong to the calculated collinear order, which may well not be the real one, and another order would have others.", "The couplings are from the energies of collinear orders, with the relaxed crystal held. 16 runs were made, in cells of up to 36 atoms. The k-meshes have 45 to 90 points.", "The model leaves out anisotropy, which can hold a collinear order against a small gain.", "The Curie–Weiss temperature is much rougher than an ordering temperature, and can have the wrong sign where couplings compete.", "A coupling's neighbours are the number of such pairs that an atom of its first site has, on average.", "With the same couplings, quantum spins S would have mean-field and Curie–Weiss temperatures (S + 1)/S times as large as these classical ones.", "The remaining notes are on the crystal's structure and ground state.", "r²SCAN can choose the wrong magnetic order, or give one to a crystal that really has none."], "caution": "Some of these results are doubtful; see the notes after them.", "structure": {"cell": {"a": 5.216, "b": 9.223, "c": 4.712, "beta": 93.6}, "sites": [["Ag", "2a", 0, 0, 0], ["Zn", "4h", 0, 0.3301, 0.5], ["F", "4i", 0.3361, 0, 0.2677], ["F", "8j", 0.1916, 0.1751, 0.7278]], "relaxed_in": "r²SCAN", "starting_structure": "a calculated one from the Alexandria database"}, "values": {"neel_temperature_K": null, "mean_field_temperature_K": null, "curie_weiss_temperature_K": -29, "model_keeps_the_order": false, "magnon_bandwidth_meV": null, "mean_spins_with_what_they_induce_μB": {"Ag": 1.0}, "chief_couplings": [{"pair": "Ag–Ag", "distance_Å": 4.71, "neighbours": 2, "spins": "opposed", "J_meV": -0.48}, {"pair": "Ag–Ag", "distance_Å": 5.22, "neighbours": 2, "spins": "parallel", "J_meV": -1.07}, {"pair": "Ag–Ag", "distance_Å": 5.3, "neighbours": 4, "spins": "opposed", "J_meV": 0.09}, {"pair": "Ag–Ag", "distance_Å": 6.81, "neighbours": 2, "spins": "opposed", "J_meV": -2.71}, {"pair": "Ag–Ag", "distance_Å": 7.2, "neighbours": 4, "spins": "parallel", "J_meV": 0.16}]}, "ground_state": {"method": "r²SCAN", "program": "dft", "energy_above_hull_meV_per_atom": 44, "magnetic_order": "antiferromagnetic"}, "notes_on_the_results": {"notes": ["They are fitted to E = −Σ J e·e over pairs of unit vectors, so a positive J favours parallel spins. There are 7 couplings, out to 9.2 Å, which take in those of longer bonds. Of the couplings, 2 are too small to tell from none, and taken as none. The fit has no separate term for 2 bonds within that reach, the shortest at 7.24 Å, so their couplings are either missing or taken in by others. The fit misses the energies by 0.06 meV per spin, where those energies span 8.1 meV per spin. Divalent silver is like divalent copper, for which KCuF₃ came out over four times too warm, and it has hardly been tested here. One of the orders lies 1.1 meV per spin below the calculated order.", "All of one atom's couplings add up to: Ag +4.52 meV. In such a sum each counts as positive where it favours this order. In the model, parallel spins lie 6.0 meV per spin above this order, with the structure held.", "Cooled in UppASD, the model ends in a spiral or canted state, 1.3 meV per spin below this order. That gain is 36.2% of the cooled state's energy. In that state the Ag–Ag pairs at 4.71 Å that are opposed in this order have a mean cosine of +0.67, and the Ag–Ag pairs at 5.22 Å that are parallel in this order have a mean cosine of −0.81.", "In a classical Monte Carlo (UppASD) the cooled state orders at 14 K, against 27 K in mean field. Since that state isn't the collinear order that was calculated, neither of its temperatures is given as a value.", "The remaining notes are on the crystal's structure and ground state.", "The crystal's relaxation began in space group P-31m with 9 atoms in the primitive cell, and didn't keep that symmetry.", "Against the structure on which the magnetic orders were first compared, the lowest one's relaxation strains the crystal by up to 3.6% and shifts atoms by up to 0.08 Å.", "Without a U, the gap in r²SCAN of a compound with moments on an open d shell can be several times too narrow."]}, "run_times": {"this_property": ["r²SCAN single point, 16 runs (spin-polarised): from 8 s (18 atoms, 90 k-points) to 21 s (36 atoms, 45 k-points) on 16 vCPUs, summing to 4.0 min.", "UppASD, classical Heisenberg Monte Carlo temperature scan with the model's ground state (2 spins and 14 couplings per cell, supercells of some thousands of spins): 42 s on 16 vCPUs (AMD EPYC).", "Together these used 75 vCPU-minutes."]}}